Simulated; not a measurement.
{"molecule": "HfF4(py)", "what": "How tetrafluoro(pyridine)hafnium ionises, takes up an electron and breaks into ions, in the gas", "formula": "C5H5F4HfN", "ligands": {"py": "pyridine"}, "about": "Each species is calculated as one molecule in vacuum, in its lowest form found. Molecules are chosen to fill series, and some have never been made.", "series": ["The ions of MF4(py), in the gas", "The ions of Hf(py)X4, in the gas", "The ions of HfF4L (L neutral), in the gas", "Ions by the loss of F from MF4(py), in the gas", "Ions by the loss of X from Hf(py)X4, in the gas", "Ions by the loss of F from HfF4L (L neutral), in the gas", "Ions by the loss of py from MF4(py), in the gas", "Ions by the loss of py from Hf(py)X4, in the gas", "Ions by the loss of L from HfF4L (L neutral), in the gas"], "method": {"program": "PySCF 2.15.1, with density fitting. Our own code converges most of its orbitals, by direct minimisation, moves the atoms, and does some of its sums in a faster order.", "structures": "Relaxed in ωB97X-D3(BJ) and def2-TZVP (def2-SVP on C and H past 12 atoms), with core potentials beyond Kr, and with diffuse s and p functions for an anion. Differences of its forces gave the harmonic vibrations. Hirshfeld's charges and spins rest on spherical, spin-restricted Hartree–Fock atoms in their ground configurations, with fractional fillings.", "search": "A neutral's shapes, conformers and spins were searched with the learned potential OrbMol-v2, and then with DFT. Each ion was relaxed in its likely spins, first in def2-SVP, from the neutral's structure, from forms that the potential proposed and, with up to 8 atoms, from stretched and bent ones. It's the lowest form that any start reached, even if its bonds changed. Other isomers weren't searched for, and may lie lower. For HfF4(py)⁺, a low form with other bonds that the search had passed over was then tried in ωB97M-V. Whatever its spin, such a further form is given only if, with the shared terms, it's over 0.05 eV below the first in ωB97M-V, and below it in another functional too.", "energies": "Differences of single points on those structures, with all electrons and scalar relativity (X2C), in x2c-TZVPPall with diffuse s, p and d functions (on H, x2c-TZVPall with a diffuse s). Each electronic state is the lowest found in ωB97X-D3(BJ), and the other methods start from it. Open shells are unrestricted, and so is a singlet where that was found to lower it. The main method is ωB97M-V, whose VV10 term is added after convergence, and B2GP-PLYP is a double hybrid. Each species has the spin that is lowest in ωB97M-V, unless all three other functionals put another lower. PBE0, and r²SCAN more so, tend to spread a hole or an extra electron too widely, which makes such ions too stable. An anion counts only if it holds its electron, in ωB97M-V and at its own structure, since the energy of one that doesn't depends on the basis.", "shared_terms": "Every method's value includes the same spin–orbit shift, from two-component X2C with Boettger's screening, in a split-valence basis, with 30% exact and 70% non-collinear Slater exchange, whose spin part is scaled where a transition metal's spin would otherwise change. In tests that scaling itself lowered a state by up to 0.14 eV (2% of an ionisation energy), and which states had it isn't recorded. The shift can also miss much of a degenerate level's lowering, which matters most in small radicals of heavy metals. Adiabatic values and thresholds are for 0 K, with the same unscaled zero-point energies. Vertical ones have none. An affinity is positive where the anion lies below the neutral.", "neutrals_whose_search_was_refined_in_PBE0-D3(BJ)_in_dft": ["HfF4(py)", "HfF4", "pyridine"]}, "checks_against_measurements": ["On 24 measured vertical ionisation energies of transition metals' compounds (d⁰ and d¹⁰ halides and oxides, metallocenes and two carbonyls), ωB97M-V is off by a mean of 0.22 eV (2.3%), which passes the limit of 5% that was set beforehand, as do its trends. It had no case like this one, so this counts as unchecked.", "On 23 measured adiabatic ionisation energies of transition metals' compounds (small oxides, carbonyls, Cp compounds and three monofluorides), ωB97M-V is off by a mean of 0.22 eV (2.9%), which passes the limit of 5% that was set beforehand, as do its trends. It had no case like this one, so this counts as unchecked.", "On 36 measured adiabatic electron affinities of transition metals' compounds (mostly oxides and carbonyls, with only two halides), ωB97M-V is off by a mean of 0.20 eV (9.8%), which passes the limit of 12% that was set beforehand, as do its trends. It had no case like this one, so this counts as unchecked.", "On 14 measured vertical detachment energies (two thirds of them of metal halides' closed-shell anions), ωB97M-V is off by a mean of 0.13 eV (2.7%), but that is too few to judge. It gave no value for 1 more. Its mean signed error is -2.0%, and its largest is 0.22 eV. Its differences between related molecules are 17% off, and 5 of the 5 that are clearly not zero have the right sign. The other methods' mean errors are PBE0-D3(BJ) 11.1% on 14, r²SCAN-D4 15.0% on 14, B2GP-PLYP-D3(BJ) 5.4% on 14, CCSD(T) 1.2% on 14.", "On 16 measured thresholds of dissociative ionisation (of halomethanes, three hydrides and three carbonyls), ωB97M-V is off by a mean of 0.25 eV (2.1%), which passes the limit of 3% that was set beforehand, as do its trends. It had no case like this one, so this counts as unchecked.", "Vertical affinities and the other thresholds have no check of their own."], "check_of_the_search": "120 of these molecules, of up to 25 atoms, were drawn at random and calculated again from other starts, with twice the search. Of 63 main-group ones, 59 kept their ionisation energies and adiabatic affinity within 0.05 eV (about 0.5% of an ionisation energy), and in 1 a value changed by over 0.2 eV or only one search found the ion. Of 57 with a transition metal, 54 kept their ionisation energies and adiabatic affinity within 0.05 eV (about 0.5% of an ionisation energy), and in none a value changed by over 0.2 eV or only one search found the ion.", "check_in_a_second_code": "Psi4 1.11 repeated ωB97M-V's single points for 56 small molecules drawn at random, from its own first guess and with no search for the electronic state. Of 99 adiabatic ionisation energies and affinities, 88 agree within 0.02 eV (about 0.2% of an ionisation energy, or 1% of an affinity), and 9 differ by over 0.1 eV. In 8 of those Psi4's total energies are the higher, as they would be if it stopped in a higher state. The median difference is 0.3 meV. ", "ionisation": {"vertical_ionisation_energy": {"eV": {"ωB97M-V": 10.63, "PBE0-D3(BJ)": 10.61, "r²SCAN-D4": 10.49, "B2GP-PLYP-D3(BJ)": 10.73}, "agreement": "They agree on its sign, and span 0.24 eV (2% of ωB97M-V's).", "of_which_eV": {"spin–orbit": 0.0}}, "adiabatic_ionisation_energy": {"the_ion_is": "loosely held pieces", "eV": {"ωB97M-V": 10.03, "PBE0-D3(BJ)": 9.79, "r²SCAN-D4": 9.69, "B2GP-PLYP-D3(BJ)": 10.09}, "agreement": "They agree on its sign, and span 0.40 eV (4% of ωB97M-V's).", "of_which_eV": {"zero-point": -0.1, "spin–orbit": -0.01}}, "the_ion's_relaxation_from_the_neutral's_structure_in_ωB97M-V_eV": -0.5, "the_orbital_that_is_emptied_in_ωB97M-V": {"percent_on": {"C 2p": 98}, "rms_radius_Å": 1.7, "without_that_electron_it_is_a": "doublet"}, "notes": ["HfF4(py)⁺ has 1 stretched or broken Hf–N bond (3.76 Å). Without the long bond, its pieces are HfF4 (Hirshfeld charge +0.07) and C5H5N (Hirshfeld charge +0.93).", "A spectrum is unlikely to show the adiabatic value, since that form is so unlike the neutral, and a barrier may lie between them.", "In ωB97M-V a doublet form of HfF4(py)⁺ with the neutral's bonds lies 0.12 eV higher at 0 K, and gives an ionisation energy of 10.15 eV."]}, "attachment": {"vertical_electron_affinity": {"eV": {"ωB97M-V": 0.39, "PBE0-D3(BJ)": 0.51, "r²SCAN-D4": 0.53, "B2GP-PLYP-D3(BJ)": 0.31}, "agreement": "They agree on its sign, and span 0.22 eV (56% of ωB97M-V's).", "of_which_eV": {"spin–orbit": 0.0}}, "adiabatic_electron_affinity": {"eV": {"ωB97M-V": 1.04, "PBE0-D3(BJ)": 1.1, "r²SCAN-D4": 1.14, "B2GP-PLYP-D3(BJ)": 0.94}, "agreement": "They agree on its sign, and span 0.20 eV (19% of ωB97M-V's).", "of_which_eV": {"zero-point": 0.11, "spin–orbit": 0.0}}, "anion's_vertical_detachment_energy": {"eV": {"ωB97M-V": 1.67, "PBE0-D3(BJ)": 1.75, "r²SCAN-D4": 1.74, "B2GP-PLYP-D3(BJ)": 1.54}, "agreement": "They agree on its sign, and span 0.21 eV (13% of ωB97M-V's).", "of_which_eV": {"spin–orbit": 0.0}}, "the_ion's_relaxation_from_the_neutral's_structure_in_ωB97M-V_eV": -0.54, "the_extra_electron's_orbital_in_the_relaxed_anion_in_ωB97M-V": {"percent_on": {"C 2p": 73, "N 2p": 20}, "rms_radius_Å": 2.0, "without_that_electron_it_is_a": "singlet"}}, "breaking": {"a_threshold_is": "The least energy that an electron has to bring, for two parts at rest in their lowest forms. An ion can appear later than that, since no barrier or rate of breaking is calculated, and attachment happens only at the molecule's resonances, which aren't calculated either. A negative threshold means that the step gives out energy. To break a bond into neutrals or an ion pair, an electron usually has to excite the molecule first, which can take several eV more than the energy given. Only the breaks that are listed were calculated, and another, such as one within a ligand or the loss of H2 or HX, may need less.", "breaks": [{"parts": [{"species": "HfF3(py)", "name": "trifluoro(pyridine)hafnium", "spins": {"HfF3(py)": "doublet", "HfF3(py)⁺": "singlet", "HfF3(py)⁻": "singlet"}, "in_ωB97M-V_eV": {"adiabatic ionisation energy": 5.54, "adiabatic electron affinity, to HfF3(py)⁻ (rearranged)": 1.64}, "notes": ["HfF3(py)⁻ has 1 new Hf–C contact at a bonding distance (2.23 Å).", "In the search's def2-SVP, the lowest form with the neutral's bonds is a triplet 0.9 eV higher, which may not be a minimum."]}, {"species": "F", "name": "fluorine atom", "spins": {"F": "doublet", "F⁺": "triplet", "F⁻": "singlet"}, "in_ωB97M-V_eV": {"adiabatic ionisation energy": 17.43, "adiabatic electron affinity": 3.34}}], "thresholds": [{"bond dissociation energy at 0 K": "HfF4(py) → HfF3(py) + F", "eV": {"ωB97M-V": 6.67, "PBE0-D3(BJ)": 6.34, "r²SCAN-D4": 6.45, "B2GP-PLYP-D3(BJ)": 6.76}, "agreement": "They agree on its sign, and span 0.42 eV (6% of ωB97M-V's).", "of_which_eV": {"zero-point": -0.16, "spin–orbit": -0.03}}, {"dissociative ionisation": "e⁻ + HfF4(py) → HfF3(py)⁺ + F + 2 e⁻", "eV": {"ωB97M-V": 12.21, "PBE0-D3(BJ)": 12.01, "r²SCAN-D4": 12.19, "B2GP-PLYP-D3(BJ)": 12.18}, "agreement": "They agree on its sign, and span 0.20 eV (2% of ωB97M-V's).", "of_which_eV": {"zero-point": -0.06, "spin–orbit": -0.02}, "dissociation_energy_of_HfF4(py)⁺_into_these_in_ωB97M-V_eV": 2.18}, {"dissociative ionisation": "e⁻ + HfF4(py) → HfF3(py) + F⁺ + 2 e⁻", "eV": {"ωB97M-V": 24.1, "PBE0-D3(BJ)": 23.77, "r²SCAN-D4": 23.98, "B2GP-PLYP-D3(BJ)": 24.13}, "agreement": "They agree on its sign, and span 0.36 eV (1% of ωB97M-V's).", "of_which_eV": {"zero-point": -0.16, "spin–orbit": -0.03}, "dissociation_energy_of_HfF4(py)⁺_into_these_in_ωB97M-V_eV": 14.07}, {"dissociative attachment": "e⁻ + HfF4(py) → HfF3(py)⁻ (rearranged) + F", "eV": {"ωB97M-V": 5.02, "PBE0-D3(BJ)": 4.87, "r²SCAN-D4": 5.05, "B2GP-PLYP-D3(BJ)": 5.08}, "agreement": "They agree on its sign, and span 0.21 eV (4% of ωB97M-V's).", "of_which_eV": {"zero-point": -0.2, "spin–orbit": -0.01}, "dissociation_energy_of_HfF4(py)⁻_into_these_in_ωB97M-V_eV": 6.06}, {"dissociative attachment": "e⁻ + HfF4(py) → HfF3(py) + F⁻", "eV": {"ωB97M-V": 3.33, "PBE0-D3(BJ)": 3.12, "r²SCAN-D4": 3.17, "B2GP-PLYP-D3(BJ)": 3.41}, "agreement": "They agree on its sign, and span 0.29 eV (9% of ωB97M-V's).", "of_which_eV": {"zero-point": -0.16, "spin–orbit": -0.02}, "dissociation_energy_of_HfF4(py)⁻_into_these_in_ωB97M-V_eV": 4.37}, {"ion pair": "e⁻ + HfF4(py) → HfF3(py)⁺ + F⁻ + e⁻", "eV": {"ωB97M-V": 8.87, "PBE0-D3(BJ)": 8.79, "r²SCAN-D4": 8.9, "B2GP-PLYP-D3(BJ)": 8.83}, "agreement": "They agree on its sign, and span 0.11 eV (1% of ωB97M-V's).", "of_which_eV": {"zero-point": -0.06, "spin–orbit": -0.02}}]}, {"parts": [{"species": "HfF4", "name": "hafnium tetrafluoride", "spins": {"HfF4": "singlet", "HfF4⁺": "doublet", "HfF4⁻": "doublet"}, "in_ωB97M-V_eV": {"adiabatic ionisation energy": 14.04, "adiabatic electron affinity": 0.38}}, {"species": "pyridine", "name": "pyridine", "spins": {"pyridine": "singlet", "pyridine⁺": "doublet"}, "in_ωB97M-V_eV": {"adiabatic ionisation energy": 9.12}, "notes": ["No form of pyridine⁻ was found that holds its electron and lies less than 1 eV above pyridine, in ωB97X-D3(BJ) and without zero-point energy."]}], "thresholds": [{"bond dissociation energy at 0 K": "HfF4(py) → HfF4 + pyridine", "eV": {"ωB97M-V": 1.13, "PBE0-D3(BJ)": 1.07, "r²SCAN-D4": 1.11, "B2GP-PLYP-D3(BJ)": 1.21}, "agreement": "They agree on its sign, and span 0.14 eV (12% of ωB97M-V's).", "of_which_eV": {"zero-point": -0.07, "spin–orbit": -0.02}}, {"dissociative ionisation": "e⁻ + HfF4(py) → HfF4⁺ + pyridine + 2 e⁻", "eV": {"ωB97M-V": 15.17, "PBE0-D3(BJ)": 14.94, "r²SCAN-D4": 14.83, "B2GP-PLYP-D3(BJ)": 15.46}, "agreement": "They agree on its sign, and span 0.63 eV (4% of ωB97M-V's).", "of_which_eV": {"zero-point": -0.08, "spin–orbit": 0.01}, "dissociation_energy_of_HfF4(py)⁺_into_these_in_ωB97M-V_eV": 5.14}, {"dissociative ionisation": "e⁻ + HfF4(py) → HfF4 + pyridine⁺ + 2 e⁻", "eV": {"ωB97M-V": 10.25, "PBE0-D3(BJ)": 10.02, "r²SCAN-D4": 9.93, "B2GP-PLYP-D3(BJ)": 10.33}, "agreement": "They agree on its sign, and span 0.40 eV (4% of ωB97M-V's).", "of_which_eV": {"zero-point": -0.12, "spin–orbit": -0.02}, "dissociation_energy_of_HfF4(py)⁺_into_these_in_ωB97M-V_eV": 0.23}, {"dissociative attachment": "e⁻ + HfF4(py) → HfF4⁻ + pyridine", "eV": {"ωB97M-V": 0.75, "PBE0-D3(BJ)": 0.66, "r²SCAN-D4": 0.68, "B2GP-PLYP-D3(BJ)": 0.8}, "agreement": "They agree on its sign, and span 0.14 eV (19% of ωB97M-V's).", "of_which_eV": {"zero-point": -0.11, "spin–orbit": 0.04}, "dissociation_energy_of_HfF4(py)⁻_into_these_in_ωB97M-V_eV": 1.79}, {"ion pair": "e⁻ + HfF4(py) → HfF4⁻ + pyridine⁺ + e⁻", "eV": {"ωB97M-V": 9.87, "PBE0-D3(BJ)": 9.61, "r²SCAN-D4": 9.5, "B2GP-PLYP-D3(BJ)": 9.93}, "agreement": "They agree on its sign, and span 0.43 eV (4% of ωB97M-V's).", "of_which_eV": {"zero-point": -0.17, "spin–orbit": 0.04}}]}], "notes": ["In ωB97M-V the lowest dissociative ionisation here is e⁻ + HfF4(py) → HfF4 + pyridine⁺ + 2 e⁻, at 10.25 eV. It's the lowest in the other methods too.", "In ωB97M-V the lowest dissociative attachment here is e⁻ + HfF4(py) → HfF4⁻ + pyridine, at 0.75 eV. It's the lowest in the other methods too."]}, "structures": [{"species": "HfF4(py)", "spin": "singlet", "in_ωB97X-D3(BJ)": {"parts": [{"part": "Hf", "count": 1, "Hirshfeld_charge_e": 0.88}, {"part": "F", "count": 2, "distances_Å": {"Hf–F": 1.932}, "Hirshfeld_charge_e": -0.29}, {"part": "F", "count": 2, "distances_Å": {"Hf–F": 1.921}, "Hirshfeld_charge_e": -0.29}, {"part": "py", "count": 1, "distances_Å": {"Hf–N": 2.404}, "Hirshfeld_charge_e": 0.28}], "angles_degrees": {"F–Hf–F": [98, 100, 115, 116, 122], "F–Hf–N": [81, 83, 177]}, "zero_point_energy_eV": 2.72, "atoms_Å": "Hf 0.000 0.000 0.000; F -0.941 1.410 -0.926; F -0.897 -1.699 0.013; F 1.177 0.358 1.493; F 1.348 -0.347 -1.326; C -1.377 0.367 2.978; C -2.343 0.552 3.960; C -3.629 0.926 3.573; C -3.899 1.106 2.216; C -2.874 0.901 1.300; N -1.640 0.535 1.674; H -0.351 0.084 3.226; H -2.084 0.404 5.011; H -4.413 1.078 4.320; H -4.889 1.403 1.866; H -3.028 1.042 0.228"}}, {"species": "HfF4(py)⁺", "spin": "doublet", "⟨S²⟩_in_ωB97M-V": 0.76, "starts_relaxed": {"by the learned potential": 24, "by DFT": 3}, "in_ωB97X-D3(BJ)": {"parts": [{"part": "Hf", "count": 1, "Hirshfeld_charge_e": 1.09, "Hirshfeld_spin": 0.01}, {"part": "F", "count": 2, "distances_Å": {"Hf–F": 1.889}, "Hirshfeld_charge_e": -0.25, "Hirshfeld_spin": 0.0}, {"part": "F", "count": 2, "distances_Å": {"Hf–F": 1.92}, "Hirshfeld_charge_e": -0.26, "Hirshfeld_spin": 0.0}, {"part": "py", "count": 1, "distances_Å": {"Hf–N": 3.762}, "Hirshfeld_charge_e": 0.93, "Hirshfeld_spin": 0.97}], "angles_degrees": {"F–Hf–F": [99, 110, 111, 113], "F–Hf–N": [45, 54, 121, 126]}, "zero_point_energy_eV": 2.625, "atoms_Å": "Hf 0.000 0.000 0.000; F 1.303 -1.275 -0.496; F -0.280 -0.028 1.899; F -1.745 -0.566 -0.580; F 0.387 1.745 -0.614; C -2.962 -0.989 3.023; C -4.066 -1.377 3.794; C -5.233 -1.786 3.143; C -5.310 -1.813 1.747; C -4.191 -1.421 1.001; N -3.166 -1.062 1.732; H -1.991 -0.647 3.397; H -3.982 -1.347 4.883; H -6.101 -2.090 3.736; H -6.212 -2.130 1.217; H -4.111 -1.394 -0.090"}}, {"species": "HfF4(py)⁻", "spin": "doublet", "⟨S²⟩_in_ωB97M-V": 0.77, "starts_relaxed": {"by the learned potential": 24, "by DFT": 3}, "in_ωB97X-D3(BJ)": {"parts": [{"part": "Hf", "count": 1, "Hirshfeld_charge_e": 0.79, "Hirshfeld_spin": 0.05}, {"part": "F", "count": 2, "distances_Å": {"Hf–F": 1.952}, "Hirshfeld_charge_e": -0.33, "Hirshfeld_spin": 0.0}, {"part": "F", "count": 2, "distances_Å": {"Hf–F": 1.983}, "Hirshfeld_charge_e": -0.33, "Hirshfeld_spin": 0.0}, {"part": "py", "count": 1, "distances_Å": {"Hf–N": 2.172}, "Hirshfeld_charge_e": -0.48, "Hirshfeld_spin": 0.95}], "angles_degrees": {"F–Hf–F": [92, 118, 174], "F–Hf–N": [87, 121]}, "zero_point_energy_eV": 2.609, "atoms_Å": "Hf 0.000 0.000 0.000; F -0.177 0.145 1.939; F 1.231 -1.342 -0.704; F -1.528 -1.260 -0.101; F 1.409 1.393 -0.029; C -0.641 2.524 -1.782; C -1.334 3.348 -2.629; C -2.622 2.987 -3.121; C -3.124 1.731 -2.671; C -2.398 0.940 -1.821; N -1.129 1.288 -1.336; H 0.345 2.793 -1.402; H -0.870 4.296 -2.919; H -3.188 3.631 -3.797; H -4.105 1.371 -2.997; H -2.776 -0.022 -1.472"}}], "run_times": ["ωB97X-D3(BJ) relaxations of a neutral species, with its vibrations, and its single points in four functionals and with spin–orbit coupling, and its ions at that structure, its Hartree–Fock orbitals and its dipole in small fields, in PySCF, 2 runs (15 to 16 atoms): 796 to 1,325 s each on 16 vCPUs (AMD EPYC, Intel Xeon).", "search over the ions' shapes, conformers and spins, with the learned potential OrbMol-v2, 4 runs (5 to 16 atoms): 17 to 85 s each on 4 vCPUs (AMD EPYC).", "ωB97X-D3(BJ) relaxations of a cation, with its vibrations, and its single points in four functionals and with spin–orbit coupling, in PySCF, 2 runs (15 to 16 atoms): 577 to 1,118 s each on 16 vCPUs (AMD EPYC).", "ωB97X-D3(BJ) relaxations of an anion, with its vibrations, and its single points in four functionals and with spin–orbit coupling, in PySCF, 2 runs (15 to 16 atoms): 1,080 to 1,189 s each on 16 vCPUs (AMD EPYC).", "ωB97X-D3(BJ) relaxations of a cation, with its vibrations, and its single points in four functionals and with spin–orbit coupling, in PySCF (16 atoms): 630 s on 8 vCPUs (AMD EPYC).", "search over shapes, conformers and spins, with the learned potential OrbMol-v2 (15 atoms): 51 s on 4 vCPUs (AMD EPYC).", "ωB97X-D3(BJ) relaxations of a neutral species, with its vibrations, and its single points in four functionals and with spin–orbit coupling, and its ions at that structure, its Hartree–Fock orbitals and its dipole in small fields, in PySCF, 3 runs (1 to 11 atoms): 14 to 590 s each on 4 vCPUs (AMD EPYC).", "ωB97X-D3(BJ) relaxations of a cation, with its vibrations, and its single points in four functionals and with spin–orbit coupling, in PySCF, 3 runs (1 to 11 atoms): 10 to 1,861 s each on 4 vCPUs (AMD EPYC, Intel Xeon).", "ωB97X-D3(BJ) relaxations of an anion, with its vibrations, and its single points in four functionals and with spin–orbit coupling, in PySCF, 2 runs (1 to 5 atoms): 13 to 763 s each on 4 vCPUs (AMD EPYC).", "ωB97X-D3(BJ) relaxations of an anion, in PySCF (11 atoms): 216 s on 4 vCPUs (AMD EPYC)."]}